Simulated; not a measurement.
{"title": "On NiCl₂(10-14) with one added NiCl₂ unit, one Ni atom takes 2 Br in exchange for the surface's halide", "sort": "ligand exchange", "process": "A model of a step in thermal atomic layer etching. Materials and reagents are varied systematically, so this pair needn't be a known or workable etch.", "surface": "NiCl₂(10-14) with one added NiCl₂ unit. The reacting atom is the added Ni. As prepared it has 4 Cl as neighbours, of which 1 Cl is terminal. But the starting surface here is a rebuilt form that a search found, 0.07 eV below the prepared one in r²SCAN+rVV10, in which the Ni atom has moved 2.9 Å and has 4 Cl as neighbours.", "notation": "Each energy is that of its equation's right side less the left, so it's negative where energy is released. What isn't in square brackets is a gas.", "series": [{"series": "On chlorides, heavier halides and chlorinated surfaces, a metal atom takes 2 Br in exchange for the surface's halide", "what_changes": "the surface", "here": "NiCl₂(10-14) with one added NiCl₂ unit"}, {"series": "On NiCl₂(10-14) with one added NiCl₂ unit, one Ni atom takes 2 of an anionic ligand in exchange for the surface's halide", "what_changes": "the ligand", "here": "Br"}, {"series": "On NiCl₂(10-14) with one added NiCl₂ unit, one Ni atom takes one Br after another", "what_changes": "their number", "here": 2}, {"series": "On chlorides, heavier halides and chlorinated surfaces, a metal atom takes as many Br as its valence", "what_changes": "the surface", "here": "NiCl₂(10-14) with one added NiCl₂ unit"}], "method": {"slab": "The slab was cut from the crystal, at r²SCAN+rVV10's lattice, as a stoichiometric and nonpolar one whose ending the learned potential PET-MAD chose. Both its sides were relaxed in r²SCAN+rVV10 before its lowest atoms were held. One formula unit was then put on top, in the lowest place that the potential found, as a model of a rough surface. Its ions start in high spin, all parallel. The searches for lower electronic states keep that order, and no Hubbard U is used. For this record DFT relaxed all but the 18 held atoms of the slab's 75 (Ni₂₅Cl₅₀), in a periodic cell of 12.48 by 12.48 Å at 112° (1.44 nm²) that is 30 Å high.", "dft": "Plane-wave PAW DFT in our DFT code, with a cutoff of 570 eV (around which the plane waves fade out), the Γ point alone, Gaussian smearing of 0.02 eV and a dipole correction. Each gas is one molecule in a box, at the same cutoff. Structures were converged on r²SCAN+rVV10's own forces, to 0.03 eV/Å unless a doubt says otherwise, by our optimiser, in which a learned potential only chooses the next point. Each energy is then a single point with a search for lower electronic states, magnetic ones included. The values in HSE06-D3(BJ), rev-vdW-DF2, RPBE and ωB97M-V are such single points on r²SCAN+rVV10's structures, and not those methods' own minima or saddles. RPBE has no dispersion term, so can put a state that dispersion binds, as it does a large adsorbed molecule, far too high.", "search": "Each changed surface was searched with the potential PET-MAD-S 1.6, learned from r²SCAN without spin, with D3(BJ) added, in 144 to 480 relaxations from random starts, short hot dynamics, ligands placed anew and hops of anions. That potential was shown Mg in place of Ni, and Zn for the reacting atom. The lowest forms were then annealed and ranked again by a second learned potential, for further starts. Only forms in which every ligand is whole and bonded to the reacting atom, and no other metal atom has moved by over 1.6 Å, were counted. Those counts include a deeper search, from new starts and with more moves of anions, for the surface with 2 Br on its Ni atom and 2 Cl fewer and the surface without its Ni atom and 2 Cl. The vacancy was also searched without the limit on moves, which gained 0.1 eV at most. More starts were then made from these states' forms and their relatives' (with other ligands, or more or fewer, on this slab or a like one), and most were first relaxed and ranked with a second learned potential. Such a start led DFT to the given form of [the starting surface], [the surface with 1 Br on its Ni atom and 1 Cl fewer] and [the surface with 2 Br on its Ni atom and 2 Cl fewer]. This record's counts and times leave out that ranking, and the starts that weren't kept. Molecules' shapes and spins were searched with the learned potential OrbMol-v2. DFT relaxed the lowest one or few of each, and its own lowest is given. A lower form may exist.", "crystal": "The bulk crystal is NiCl₂ in the space group R-3m, relaxed in r²SCAN+rVV10, with a 7×7×7 mesh of k-points. It starts as a ferromagnet, and its largest moment in μB ends at 1.7 in HSE06-D3(BJ), 1.5 in RPBE, 1.4 in rev-vdW-DF2, 1.6 in r²SCAN+rVV10 and 1.7 in ωB97M-V."}, "known_errors": ["This sort missed our check against the temperatures at which chlorosilanes and TiCl₄ begin to etch fluoride powders, which tests only an order. Over 17 cases, the energy of an atom's whole removal from one flat face in r²SCAN+rVV10 put 28 of 38 like pairs (74%) in the measured order, where the mark was 75% and chance gives 50%. Those cases rest on seven slabs, and no other ligand or sort of surface was tested.", "A search with twice the effort and another seed led DFT to a form of one of the changed surfaces over 0.1 eV lower in 11 of 46 repeated cases (by up to 1.33 eV). Those repeats were made without any deeper search. On halides, slabs with 1.5 to 2.1 times the atoms changed 12 cases' energies by 0.076 eV on average (2.1% of their mean size), and by at most 0.22. VASP, on the same structures and where it found the same total moments, changed 26 cases' energies by 0.035 eV on average (1.3% of their mean size), and by at most 0.18. A finer k-mesh changed 24 cases' energies by 0.007 eV on average (0.2% of their mean size), and by at most 0.08.", "With two or more ligands on the atom, one search alone can miss a far lower form. ", "Molecules and crystals passed our check of the changes between like cases, against measured or tabulated enthalpies, which include the vibrations that these energies lack. r²SCAN+rVV10's mean errors, with their shares of the enthalpies' mean size, were 0.17 eV (5%) for 19 sublimations of halides, 0.10 eV (9%) for 13 gaseous dimers and adducts, 0.31 eV (33%) for 9 gas reactions that each exchange two to four F for Cl (half of it from InF₃ alone) and 0.33 eV (35%) for 4 reactions that form gaseous acetylacetonates. In the first two groups its values mostly lie above the enthalpies. On r²SCAN+rVV10's structures the four shares were 4, 8, 50 and 52% in HSE06-D3(BJ); 11, 10, 39 and 46% in rev-vdW-DF2; 43, 42, 41 and 53% in RPBE; 4, 5, 35 and 24% in ωB97M-V.", "Energies are electronic ones, extrapolated to no smearing, with no zero-point, thermal or entropy terms and no spin–orbit coupling. They hold for this slab and coverage, and the slab's size wasn't varied for this case.", "These are differences between minima. No barrier was calculated, nor any decomposition of the ligands, and each gas is the one written molecule, though some would condense or form larger ones."], "values": [{"quantity": "energy to take up the last ligand from its acid", "definition": "[the surface with 1 Br on its Ni atom and 1 Cl fewer] + HBr → [the surface with 2 Br on its Ni atom and 2 Cl fewer] + HCl", "eV": {"r²SCAN+rVV10": -0.17, "HSE06-D3(BJ)": -0.23, "ωB97M-V": -0.17}}, {"quantity": "energy for the atom to leave with its ligands", "definition": "[the surface with 2 Br on its Ni atom and 2 Cl fewer] → [the surface without its Ni atom and 2 Cl] + NiBr₂", "eV": {"r²SCAN+rVV10": 1.58, "HSE06-D3(BJ)": 1.59, "rev-vdW-DF2": 1.16, "RPBE": 0.09, "ωB97M-V": 1.56}, "agreement": "The 4 methods with dispersion agree on the sign, and span 0.43 eV, or 27% of r²SCAN+rVV10's value. RPBE, without dispersion, has the same sign as r²SCAN+rVV10."}, {"quantity": "energy for the atom to leave as its plain halide", "definition": "[the starting surface] → [the surface without its Ni atom and 2 Cl] + NiCl₂", "eV": {"r²SCAN+rVV10": 1.54, "HSE06-D3(BJ)": 1.44, "rev-vdW-DF2": 1.03, "ωB97M-V": 1.49}}, {"quantity": "energy of the whole removal from this site", "definition": "[the starting surface] + 2 HBr → [the surface without its Ni atom and 2 Cl] + NiBr₂ + 2 HCl", "eV": {"r²SCAN+rVV10": 1.23, "HSE06-D3(BJ)": 1.12, "rev-vdW-DF2": 0.71, "ωB97M-V": 1.21}}, {"quantity": "energy of the whole removal from the bulk crystal", "definition": "[one Ni atom's share of the bulk crystal] + 2 HBr → NiBr₂ + 2 HCl", "eV": {"r²SCAN+rVV10": 2.3, "HSE06-D3(BJ)": 2.24, "rev-vdW-DF2": 1.71, "RPBE": 0.55, "ωB97M-V": 2.34}, "agreement": "The 4 methods with dispersion agree on the sign, and span 0.63 eV, or 27% of r²SCAN+rVV10's value. RPBE, without dispersion, has the same sign as r²SCAN+rVV10."}], "notes": ["In 1 of the slabs the program warned of a lower magnetic state than the order that is kept.", "In rev-vdW-DF2 a slab has next to no gap where r²SCAN+rVV10 gives it one, so those values are less sure.", "rev-vdW-DF2's values are less sure, since the program warned of the surface with 1 Br on its Ni atom and 1 Cl fewer (lower energy magnetic state).", "RPBE's values are less sure, since the program warned of the starting surface, the surface with 1 Br on its Ni atom and 1 Cl fewer and the surface with 2 Br on its Ni atom and 2 Cl fewer (lower energy magnetic state)."], "states": {"about": "All of these are r²SCAN+rVV10's, unless a key names another method. An atom's number is its place in the cell, and a bonded neighbour is any atom within about 1.3 times the sum of the covalent radii. Atoms' moments are Hirshfeld's. A slab's gap and edges are those of the whole thin slab at its k-points, surface states and underside included, so they aren't the material's own. Where a molecule has no bound empty level, its LUMO is a state of its box. The dipole is the whole cell's, and is positive where its positive end is on top. Numbers differ from state to state. Positions are those of the reacting atom, its ligands and their bonded neighbours, or of the atoms around a vacancy, with the vacuum along +z.", "each": [{"state": "the starting surface", "formula": "Ni₂₅Cl₅₀", "other_starts_relaxed_by_dft_lie_higher_by_eV": [0.07], "bonded_neighbours_Å": {"Ni73": "Cl74 2.17, Cl75 2.17, Cl66 2.31, Cl57 2.39"}, "bonds_that_tie_it_to_the_surface_Å": {"Ni73": [2.17, 2.17, 2.31, 2.39]}, "bader_charges_e": {"Ni73": 1.08}, "moments_muB": {"cell": 50.0, "Ni73": 1.66, "sizes on the other Ni": "1.59 to 1.62"}, "gap_eV": {"r²SCAN+rVV10": 1.29, "HSE06-D3(BJ)": 3.14}, "band_edges_from_the_vacuum_eV": {"r²SCAN+rVV10": {"highest_filled": -6.88, "lowest_empty": -5.59}, "HSE06-D3(BJ)": {"highest_filled": -7.68, "lowest_empty": -4.53}}, "dipole_e_Å": -0.1, "positions_Å": "Cl57 4.58 16.04 13.82; Cl66 2.78 13.38 14.08; Ni73 3.72 14.78 15.66; Cl74 5.49 13.60 16.13; Cl75 1.97 15.98 16.12"}, {"state": "the surface with 1 Br on its Ni atom and 1 Cl fewer", "formula": "Ni₂₅BrCl₄₉", "other_starts_relaxed_by_dft_lie_higher_by_eV": [0.06, 0.06, 0.06, 0.14, 0.24], "bonded_neighbours_Å": {"Ni73": "Cl57 2.18, Cl74 2.18, Cl66 2.31, Br75 2.52"}, "bonds_that_tie_it_to_the_surface_Å": {"Ni73": [2.18, 2.18, 2.31]}, "ligands'_bonds_to_metal_atoms_Å": ["Br: Br75–Ni16 2.71, Br75–Ni22 2.73, Br75–Ni23 2.73, Br75–Ni73 2.52"], "rise_from_its_starting_place_Å": 0.05, "bader_charges_e": {"Ni73": 1.05, "Br75": -0.48}, "moments_muB": {"cell": 50.0, "Ni73": 1.64, "Br75": 0.26, "sizes on the other Ni": "1.59 to 1.62"}, "gap_eV": {"r²SCAN+rVV10": 1.3, "HSE06-D3(BJ)": 3.09}, "dipole_e_Å": -0.08}, {"state": "the surface with 2 Br on its Ni atom and 2 Cl fewer", "formula": "Ni₂₅Br₂Cl₄₈", "other_starts_relaxed_by_dft_lie_higher_by_eV": [0.07, 0.08, 0.1, 0.12, 0.29], "bonded_neighbours_Å": {"Ni72": "Cl57 2.18, Cl73 2.18, Br74 2.44, Br75 2.52"}, "bonds_that_tie_it_to_the_surface_Å": {"Ni72": [2.18, 2.18]}, "ligands'_bonds_to_metal_atoms_Å": ["Br: Br74–Ni22 2.59, Br74–Ni23 2.59, Br74–Ni72 2.44", "Br: Br75–Ni16 2.69, Br75–Ni22 2.73, Br75–Ni23 2.73, Br75–Ni72 2.52"], "rise_from_its_starting_place_Å": 0.08, "bader_charges_e": {"Ni72": 1.01, "Br74": -0.44, "Br75": -0.48, "sum over the ligands": -0.92}, "moments_muB": {"cell": 50.0, "Ni72": 1.63, "Br74": 0.27, "Br75": 0.25, "sizes on the other Ni": "1.58 to 1.62"}, "gap_eV": {"r²SCAN+rVV10": 1.28, "HSE06-D3(BJ)": 3.07}, "band_edges_from_the_vacuum_eV": {"r²SCAN+rVV10": {"highest_filled": -6.82, "lowest_empty": -5.54}, "HSE06-D3(BJ)": {"highest_filled": -7.59, "lowest_empty": -4.52}}, "dipole_e_Å": -0.08, "positions_Å": "Ni16 4.54 16.00 11.21; Ni22 1.94 15.68 13.75; Ni23 5.23 13.46 13.75; Cl57 1.92 15.93 16.16; Ni72 3.67 14.70 15.74; Cl73 5.46 13.53 16.16; Br74 2.67 13.22 14.07; Br75 4.63 16.13 13.90"}, {"state": "HBr", "formula": "HBr", "bonded_neighbours_Å": {"H1": "Br2 1.42"}}, {"state": "HCl", "formula": "HCl", "bonded_neighbours_Å": {"H1": "Cl2 1.28"}, "bader_charges_e": {"H1": 0.29, "Cl2": -0.29}}, {"state": "the surface without its Ni atom and 2 Cl", "formula": "Ni₂₄Cl₄₈", "other_starts_relaxed_by_dft_lie_higher_by_eV": [0.0], "bonded_neighbours_Å": {"Cl57": "Ni16 2.41, Ni22 2.41, Ni23 2.41", "Cl65": "Ni22 2.30, Ni23 2.30", "Ni22": "Cl64 2.30, Cl65 2.30, Cl46 2.32, Cl55 2.41, Cl57 2.41", "Ni23": "Cl60 2.30, Cl65 2.30, Cl48 2.32, Cl72 2.41, Cl57 2.41", "Cl72": "Ni19 2.41, Ni23 2.41, Ni24 2.41", "Ni24": "Cl60 2.30, Cl61 2.30, Cl58 2.32, Cl72 2.41, Cl59 2.41", "Ni19": "Cl53 2.38, Cl50 2.39, Cl51 2.39, Cl58 2.39, Cl48 2.39, Cl72 2.41"}, "moments_muB": {"cell": 48.0, "sizes on the other Ni": "1.59 to 1.62"}, "gap_eV": {"r²SCAN+rVV10": 1.77, "HSE06-D3(BJ)": 3.66}, "dipole_e_Å": -0.01, "positions_Å": "Ni19 12.09 2.51 11.15; Ni22 6.80 3.92 13.48; Ni23 9.66 1.99 13.48; Ni24 12.52 0.06 13.48; Cl57 9.17 4.35 13.55; Cl65 7.41 1.73 13.86; Cl72 12.03 2.42 13.55"}, {"state": "NiBr₂", "formula": "NiBr₂", "bonded_neighbours_Å": {"Ni1": "Br3 2.18, Br2 2.18"}, "bader_charges_e": {"Ni1": 0.85, "Br2": -0.43, "Br3": -0.43}, "moments_muB": {"molecule": 2.0, "Ni1": 1.53, "Br2": 0.24, "Br3": 0.24}, "homo_lumo_gap_eV": {"r²SCAN+rVV10": 1.97, "HSE06-D3(BJ)": 3.45}, "positions_Å": "Ni1 8.01 8.00 8.00; Br2 8.10 9.82 9.19; Br3 7.91 6.18 6.81"}, {"state": "NiCl₂", "formula": "NiCl₂", "bonded_neighbours_Å": {"Ni1": "Cl3 2.04, Cl2 2.04"}, "bader_charges_e": {"Ni1": 0.99, "Cl3": -0.49}, "moments_muB": {"molecule": 2.0, "Ni1": 1.55}}]}, "run_times": ["r²SCAN+rVV10 relaxation in our DFT code, with the learned potential PET-MAD choosing the steps, 17 runs (72 to 75 atoms): 136 to 965 s each on 16 vCPUs (AMD EPYC, AMD EPYC 9755, Intel Xeon, Intel Xeon 6975P-C).", "r²SCAN+rVV10 single point in our DFT code, with a search for lower electronic states, 17 runs (72 to 75 atoms): 109 to 458 s each on 16 vCPUs (AMD EPYC, AMD EPYC 9755, Intel Xeon, Intel Xeon 6975P-C).", "search for low forms with the learned potential PET-MAD and D3(BJ), 7 runs (72 to 75 atoms): 688 to 1,167 s each on 16 vCPUs (AMD EPYC, Intel Xeon).", "search for low forms with the learned potential PET-MAD and D3(BJ) (75 atoms): 799 s on 32 vCPUs (AMD EPYC).", "rev-vdW-DF2 single point in our DFT code, with a search for lower electronic states, 4 runs (72 to 75 atoms): 93 to 314 s each on 16 vCPUs (AMD EPYC, AMD EPYC 9755).", "RPBE single point in our DFT code, with a search for lower electronic states, 4 runs (72 to 75 atoms): 63 to 170 s each on 16 vCPUs (AMD EPYC, AMD EPYC 9755).", "HSE06-D3(BJ) single point in our DFT code, with a search for lower electronic states, 3 runs (75 atoms): 23 to 26 s each on one H100.", "ωB97M-V single point in our DFT code, with a search for lower electronic states, 3 runs (75 atoms): 65 to 69 s each on one H100.", "anneals by molecular dynamics, and relaxations with a learned potential, and not DFT, 4 runs (72 to 75 atoms): 27 to 115 s each on one shared H100.", "search for a molecule's low forms with the learned potential OrbMol-v2, 4 runs (2 to 3 atoms): 9 to 17 s each on 8 vCPUs (AMD EPYC, Intel Xeon).", "r²SCAN+rVV10 relaxation of a molecule in our DFT code, with the learned potential OrbMol-v2 choosing the steps, 4 runs (2 to 3 atoms): 13 to 132 s each on 16 vCPUs (AMD EPYC).", "r²SCAN+rVV10 single point of a molecule in our DFT code, with a search for lower electronic states, 3 runs (2 to 3 atoms): 36 to 88 s each on 8 vCPUs (AMD EPYC).", "rev-vdW-DF2 single point of a molecule in our DFT code, with a search for lower electronic states, 3 runs (2 to 3 atoms): 19 to 54 s each on 8 vCPUs (AMD EPYC).", "RPBE single point of a molecule in our DFT code, with a search for lower electronic states, 3 runs (2 to 3 atoms): 9 to 25 s each on 8 vCPUs (AMD EPYC).", "HSE06-D3(BJ) single point of a molecule in our DFT code, with a search for lower electronic states, 2 runs (2 atoms): 17 to 21 s each on 8 vCPUs (AMD EPYC).", "ωB97M-V single point of a molecule in our DFT code, with a search for lower electronic states, 2 runs (2 atoms): 59 to 60 s each on 8 vCPUs (AMD EPYC).", "HSE06-D3(BJ) single point in our DFT code, with a search for lower electronic states (72 atoms): 20 s on one H200.", "ωB97M-V single point in our DFT code, with a search for lower electronic states (72 atoms): 67 s on one H200.", "r²SCAN+rVV10 single point of a molecule in our DFT code, with a search for lower electronic states (3 atoms): 176 s on 16 vCPUs (Intel Xeon).", "rev-vdW-DF2 single point of a molecule in our DFT code, with a search for lower electronic states (3 atoms): 207 s on 16 vCPUs (Intel Xeon).", "RPBE single point of a molecule in our DFT code, with a search for lower electronic states (3 atoms): 31 s on 16 vCPUs (AMD EPYC 9755).", "HSE06-D3(BJ) single point of a molecule in our DFT code, with a search for lower electronic states (3 atoms): 58 s on 16 vCPUs (AMD EPYC).", "ωB97M-V single point of a molecule in our DFT code, with a search for lower electronic states (3 atoms): 139 s on 16 vCPUs (Intel Xeon).", "HSE06-D3(BJ) single point of a molecule in our DFT code, with a search for lower electronic states (3 atoms): 13 s on one H200.", "ωB97M-V single point of a molecule in our DFT code, with a search for lower electronic states (3 atoms): 22 s on one H200.", "r²SCAN+rVV10 single point of the bulk crystal in our DFT code, with a search for lower electronic states (3 atoms): 4 s on 16 vCPUs (AMD EPYC).", "rev-vdW-DF2 single point of the bulk crystal in our DFT code, with a search for lower electronic states (3 atoms): 5 s on 16 vCPUs (AMD EPYC).", "RPBE single point of the bulk crystal in our DFT code, with a search for lower electronic states (3 atoms): 4 s on 16 vCPUs (AMD EPYC).", "HSE06-D3(BJ) single point of the bulk crystal in our DFT code, with a search for lower electronic states (3 atoms): 46 s on 16 vCPUs (AMD EPYC).", "ωB97M-V single point of the bulk crystal in our DFT code, with a search for lower electronic states (3 atoms): 14 s on one H200."]}